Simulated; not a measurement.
{"what": "The passage of one W atom through monolayer 1H-NbS₂ with no defect.", "series": ["Metals through monolayer 1H-NbS₂ with no defect (the metal changes)", "W through openings in monolayer 1H-NbS₂ (the opening changes)", "W through sheets with no defect (the sheet changes)"], "method": "Plane-wave PAW DFT in our DFT code, with a smooth cutoff about 330 eV, Gaussian smearing of 0.1 eV, a dipole correction and a search for lower electronic states at each minimum and top. Structures, and every value that names no other method, are from rev-vdW-DF2 on a shifted 2×2 k-mesh, at its own lattice constant. The values of r²SCAN+rVV10, RPBE are single points at those structures, and not their own minima or saddles. RPBE has no dispersion. In our tests r²SCAN+rVV10 made cells of this sheet magnetic with no guest, which is probably false and makes that method's values noisy. Each value under energies includes the change that rev-vdW-DF2 gave on a shifted 4×4 k-mesh. The periodic cell is neutral, with one guest, and the sheet free-standing, with no substrate, metal film or field. Energies are static, with no zero-point or thermal terms, and with collinear spin and no spin–orbit coupling.", "search": "The learned potential PET-MAD-S 1.6 proposed the structures: it dropped the atom on up to ten spots of each face (or of one, where they're alike) and put it at 16 random places in the sheet, all within 2.5 Å of the cell's middle, and relaxed 13 ways through, of which 3 had their minima relaxed in DFT. The minima and tops given here were then relaxed in rev-vdW-DF2, with every atom free and the cell fixed, the tops by a climbing elastic band. The atom was also dropped on any of the usual sites that those lacked in rev-vdW-DF2 itself. The path is the lowest over all those hops, which may be joined through copies by symmetry. Hops that looked far lower than the highest weren't climbed. No path was tried on which the atom stays behind in place of one of the sheet's, so a lower route may exist. The landings and the path were chosen on the coarser k-mesh. In choosing the deepest minimum, two more within 0.15 eV of the lowest were also compared on the finer one.", "lab_check": "The barriers are unchecked, as we found no measured one for a metal's passage through a known opening. Against related measurements, mostly on supported sheets or bulk crystals, r²SCAN+rVV10 missed two of our marks. Taking a top under the free atom's energy plus 0.3 eV as passable, it gave 4 of 5 reported outcomes (3 of them inferred with DFT's help), but not the only one that was blocked, Au at bilayer silica. For K on graphene it gave a binding 46% (0.46 eV) stronger, and a height just over 7% lower, than those on graphite, against marks of 25% and 7%. It met our marks on 6 bond lengths in graphene's holes (1.2% off on average; 4 are EXAFS fits of N-doped carbon powders) and on adatoms' sites and magnetism (5 of 6 right, but not Co's site).", "known_errors": "The search can miss a lower path or minimum. A second one, with other random starts and twice the effort, moved 5 of 58 random cases' barriers by over 0.1 eV: one down by 0.4 eV (53%), and four up by 8 to 14%. Another learned potential led DFT to a barrier over 0.1 eV lower in 2 of 27 (by 4 to 5%), and to such a deeper minimum in 1 of 28 (by 7% of its binding). Cells about twice as large moved 10 barriers by 0.05 eV on average (1.5% of their mean, but 45% of the smallest), and their binding energies by up to 7%, though the cases that depend most on the k-mesh weren't among them. In 4 cases VASP, on the same structures, differed by up to 0.02 eV in the barrier (at most 8%) and up to 0.13 eV in the binding energy (29% of that one).", "definitions": "A minimum counts if the guest has pulled none of the sheet's atoms from its place, or else only where no other was found. A landing is the lowest such one that an atom dropped from that side relaxed into, which can lie within the sheet, or at which the proposed paths stopped at over 2.1 Å from the middle on that side, if the way from there has the same top. A barrier is the path's top over that landing, so it leaves out the energy to get away again afterwards. The binding energy is the free atom's and the empty sheet's, less that of the deepest minimum that counts, which needn't lie on the path. A height is over the sheet's middle plane, as that lies about the atom. The solid metal is bcc W.", "empty_sheet": {"cell": "Nb16S32", "unstrained_lattice_constant_A": 3.332, "faces_are_alike": true, "widest_straight_channel_radius_to_the_nuclei_A": 1.91, "cell_moment_muB": {"rev-vdW-DF2": 0.0, "r²SCAN+rVV10": 0.0, "RPBE": 0.03}, "work_function_of_the_upper_face_eV": 6.26}, "free_atom_moment_muB": {"rev-vdW-DF2": 6.0, "r²SCAN+rVV10": 6.0, "RPBE": 6.0}, "energies": {"barrier_from_above_eV": {"rev-vdW-DF2": 2.35, "r²SCAN+rVV10": 2.62, "RPBE": 2.42}, "binding_energy_eV": {"rev-vdW-DF2": 7.39, "r²SCAN+rVV10": 6.37, "RPBE": 6.27}, "top_over_the_free_atom_eV": {"rev-vdW-DF2": -5.04, "r²SCAN+rVV10": -3.75, "RPBE": -3.85}, "deepest_minimum_over_the_solid_metal_eV": {"rev-vdW-DF2": 1.35}, "top_over_the_solid_metal_eV": {"rev-vdW-DF2": 3.7}}, "rates": {"about": "log₁₀ of the passages a second of an atom at the upper landing, by Arrhenius's law with an assumed, and not calculated, attempt frequency of 10¹³ per second. It leaves out getting away on the far side, and the atom's leaving by easier ways.", "at_100_C": {"rev-vdW-DF2": -18.7, "r²SCAN+rVV10": -22.4, "RPBE": -19.7, "spread_in_decades": 3.6}, "at_400_C": {"rev-vdW-DF2": -4.6, "r²SCAN+rVV10": -6.6, "RPBE": -5.1, "spread_in_decades": 2.0}}, "top_of_the_path": {"nearest_neighbours_A": {"S": [2.22, 2.35, 2.39, 2.5, 2.65], "Nb": [2.63, 2.82, 3.03, 3.19]}, "guest_hirshfeld_moment_muB": 0.0, "guest_bader_charge_e": 1.1, "sheet_bonds_opened": ["Nb–S from 2.49 to 3.20 Å", "Nb–S from 2.49 to 3.80 Å", "Nb–S from 2.49 to 4.39 Å"], "sheet_bonds_made": ["Nb–S from 4.14 to 2.69 Å"], "largest_move_of_a_sheet_atom_A": 1.46, "cell_moment_muB": {"rev-vdW-DF2": 0.0, "r²SCAN+rVV10": 1.21, "RPBE": 0.0}, "work_function_of_the_upper_face_eV": 5.82, "energy_of_bending_the_sheet_alone_eV": 5.96}, "structures": {"about": "Cartesian positions in Å, from rev-vdW-DF2, of the guest and of 24 of the sheet's atoms about its way.", "cell": [[13.329, 0.0, 0.0], [-6.664, 11.543, 0.0], [0.0, 0.0, 17.0]], "empty": ["Nb 0.02 1.92 0.00", "S 1.66 0.96 1.58", "S 1.66 0.96 -1.58", "Nb -1.67 4.81 0.00", "S -0.01 3.85 1.56", "S -0.01 3.85 -1.56", "Nb 1.66 -0.95 0.00", "S 3.32 -1.92 1.56", "S 3.32 -1.92 -1.56", "Nb 3.31 1.93 0.00", "S -5.00 0.96 1.58", "S -5.00 0.96 -1.58", "Nb -5.00 -0.96 0.00", "S -3.34 -1.92 1.56", "S -3.34 -1.92 -1.56", "Nb -3.35 1.93 0.00", "S -1.67 0.96 1.55", "S -1.67 0.96 -1.55", "S -3.33 3.85 1.58", "S -3.33 3.85 -1.58", "Nb -0.02 -3.84 0.00", "Nb -1.66 -0.98 0.00", "S 0.00 -1.92 1.57", "S 0.00 -1.92 -1.57"], "top_of_the_path": ["W -0.57 0.45 0.80", "Nb 0.72 2.74 0.99", "S 1.73 0.61 1.78", "S 1.19 1.09 -1.08", "Nb -1.72 4.92 0.27", "S -0.02 4.58 2.13", "S 0.00 3.81 -1.08", "Nb 1.83 -1.13 -0.19", "S 3.32 -2.01 1.47", "S 3.43 -1.99 -1.73", "Nb 3.38 1.79 -0.01", "S -5.05 0.84 1.62", "S -4.91 1.07 -1.49", "Nb -5.03 -0.97 -0.17", "S -3.17 -1.84 1.12", "S -3.63 -2.03 -2.03", "Nb -3.35 1.94 0.33", "S -1.82 1.38 2.38", "S -1.77 0.85 -1.18", "S -3.41 3.96 1.77", "S -3.23 3.76 -1.33", "Nb 0.02 -3.98 -0.25", "Nb -1.63 -1.51 -0.93", "S -0.13 -1.88 1.15", "S 0.29 -2.18 -2.06"]}, "run_times": ["relaxation with rev-vdW-DF2 in our DFT code (3 atoms): 11 s on 8 vCPUs (AMD EPYC).", "starting structures, relaxed by the learned potential PET-MAD-S 1.6 (48 atoms): 43 s on 4 vCPUs (AMD EPYC).", "rev-vdW-DF2 relaxations in our DFT code, with searches for lower electronic states, 18 runs (48 to 49 atoms): 61 to 442 s each on 16 vCPUs (AMD EPYC).", "a search for resting places and paths, by the learned potential PET-MAD-S 1.6 (49 atoms): 1,344 s on 8 vCPUs (AMD EPYC).", "rev-vdW-DF2 climbing elastic band in our DFT code, with a search for lower electronic states at its top, 4 runs (49 atoms): 278 to 600 s each on 16 vCPUs (AMD EPYC).", "single points in our DFT code, with searches for lower electronic states, by rev-vdW-DF2, r²SCAN+rVV10, RPBE, 6 runs (1 to 49 atoms): 26 to 1,397 s each on 16 vCPUs (AMD EPYC, AMD EPYC 9755, Intel Xeon Platinum 8488C).", "single points in our DFT code, with searches for lower electronic states, by rev-vdW-DF2 (48 atoms): 94 s on 16 vCPUs (AMD EPYC).", "rev-vdW-DF2 relaxation of the solid metal in our DFT code (1 atoms): 9 s on 8 vCPUs (AMD EPYC)."]}